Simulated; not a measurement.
{"formula": "BaAg3Ga2", "space_group": "C2/m", "property": "Bader charges", "method": {"name": "r²SCAN, with Bader's analysis of the density", "program": "our DFT code", "known_error": "In our tests on over 100 crystals, our DFT code's and VASP's mean charges of an element differed by 0.01 e in the median, and by about 0.3 e at most, in perchlorates, where our DFT code's match a calculation with all the electrons."}, "notes": ["Sites are numbered by element in the order of the structure's list, and are given only where an element's atoms differ by 0.05 e or more.", "A Bader charge is not an oxidation state: in a salt it's usually smaller, and in an alloy it also counts how the atoms share the space.", "Our own script averages the atoms' charges, and gives any maximum of the density on a bond between two like atoms of a non-metal or metalloid to those atoms.", "Electrons between the atoms, as in an electride, count as an atom's unless the density has a maximum there."], "values": {"mean_charges_e": {"Ba": 1.24, "Ag": -0.32, "Ga": -0.14}, "charges_of_unlike_sites_e": {"Ag1": -0.3, "Ag2": -0.36, "Ag3": -0.31}, "mean_basin_volumes_Å3": {"Ba": 28.5, "Ag": 21.6, "Ga": 21.5}}, "structure": {"cell": {"a": 17.046, "b": 4.432, "c": 7.938, "beta": 114.62}, "sites": [["Ba", "4i", 0.155, 0, 0.0693], ["Ag", "4i", 0.033, 0, 0.3626], ["Ag", "4i", 0.3181, 0, 0.5601], ["Ag", "4i", 0.4117, 0, 0.3398], ["Ga", "4i", 0.1855, 0, 0.6545], ["Ga", "4i", 0.4808, 0, 0.8263]], "relaxed_in": "r²SCAN", "starting_structure": "a calculated one from the Alexandria database"}, "ground_state": {"method": "r²SCAN", "program": "our DFT code", "energy_above_hull_meV_per_atom": 58, "magnetic_order": "none"}, "notes_on_the_results": {"notes": ["The remaining notes are on the crystal's structure and ground state.", "Another structure of this formula, one from Alexandria in space group Cmcm, lies 32 meV per atom below the crystal."]}, "run_times": {"this_property": ["Our DFT code, r²SCAN single point with Bader charges (12 atoms, 384 k-points): 43 s on 16 vCPUs (Intel Xeon)."]}}